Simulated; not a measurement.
{"formula": "K2AuSbCl6", "space_group": "P1", "property": "orbital make-up of the electronic states", "method": {"name": "r²SCAN+rVV10, with Löwdin's projections of the states", "program": "our DFT code", "known_error": "In our tests on 61 crystals, our DFT code and VASP agreed within 0.05 eV on a centre and 1 point on a share nine times in ten, but another choice of orbitals often changes a share by 10 to 60% of itself, and typically moves a centre by 0.1 eV, or by 0.3 for an early metal's d and 0.7 for a metal's p."}, "notes": ["Our DFT code projects the states on free atoms' orbitals, made orthogonal by Löwdin's method, and our own script averages over energy, so counts and shares are approximate.", "A shell's centre is the mean energy of the middle 80% of its filled states, over all its element's atoms, and its marks are the means around their 10% and 90% points. Its count includes its share of the bonds, so a formally empty shell has one too.", "Energies are from the valence-band top, and states are counted down to −12 eV, or −17 for K 3p, Sb 5s, Sb 5p and Cl 3p. A shell may have gaps between its marks, so its centre is a mean and needn't be a level. Weight in a distant band can pull a mark far out, and the centre too.", "The shares of the highest filled and the lowest empty state are means over any states that are degenerate with them. Those within 0.3 eV can differ, since a flatter band nearby can outweigh that state.", "The rest of the states lies in shells that aren't named, such as most elements' outer s, or in no orbital, as between the atoms. Most metals' empty p shells aren't projected on, so their neighbours' counts and shares take in part of that weight.", "These states are calculated without spin–orbit coupling, which would split Au 5d and Sb 5p.", "The remaining notes are on the crystal's structure and ground state.", "In our tests on compounds of Rh, Ir, Pd, Pt or Au with oxygen or a halogen, the gap in r²SCAN+rVV10 was typically 30 to 50% narrower than HSE06's, which may itself be too wide.", "With spin–orbit coupling a gap in r²SCAN+rVV10 is usually too narrow, so it needn't be nearer the real one than the gap without."], "caution": "The crystal's structure or ground state is in some doubt; see the notes after the results.", "structure": {"cell": {"a": 7.587, "b": 7.429, "c": 7.281, "alpha": 60.48, "beta": 89.85, "gamma": 61.12}, "sites": [["K", "1a", 0, 0, 0], ["K", "1a", 0.4462, 0.0528, 0.4204], ["Au", "1a", 0.2268, 0.6096, 0.8105], ["Sb", "1a", 0.6787, 0.6014, 0.1246], ["Cl", "1a", 0.0084, 0.1373, 0.3402], ["Cl", "1a", 0.3638, 0.0719, 0.8798], ["Cl", "1a", 0.452, 0.5031, 0.35], ["Cl", "1a", 0.5668, 0.4912, 0.8167], ["Cl", "1a", 0.8366, 0.671, 0.3609], ["Cl", "1a", 0.8801, 0.7702, 0.7963]], "relaxed_in": "r²SCAN+rVV10", "starting_structure": "a calculated one from the Alexandria database"}, "values": {"filled_shells": {"K 3p": {"electrons_per_atom": 6.0, "centre_eV": -12.64, "lower_mark_eV": -12.8, "upper_mark_eV": -12.5}, "Au 5d": {"electrons_per_atom": 9.6, "centre_eV": -2.08, "lower_mark_eV": -4.4, "upper_mark_eV": -0.9}, "Sb 5s": {"electrons_per_atom": 1.9, "centre_eV": -7.3, "lower_mark_eV": -12.5, "upper_mark_eV": -0.2}, "Sb 5p": {"electrons_per_atom": 2.0, "centre_eV": null, "lower_mark_eV": null, "upper_mark_eV": -2.7}, "Cl 3p": {"electrons_per_atom": 5.5, "centre_eV": -2.66, "lower_mark_eV": -4.6, "upper_mark_eV": -1.2}}, "shares_within_0.3_eV_of_the_valence_band_top_percent": {"Cl 3p": 65, "Sb 5s": 17, "Au 5d": 13, "Sb 5p": 1, "the rest": 4}, "shares_within_0.3_eV_of_the_conduction_band_bottom_percent": {"Sb 5p": 44, "Cl 3p": 24, "Au 5d": 3, "Sb 5s": 1, "the rest": 28}, "shares_of_the_highest_filled_state_percent": {"Cl 3p": 64, "Sb 5s": 16, "Au 5d": 13, "Sb 5p": 1, "the rest": 6}, "shares_of_the_lowest_empty_state_percent": {"Sb 5p": 46, "Cl 3p": 22, "Au 5d": 3, "Sb 5s": 1, "the rest": 28}}, "ground_state": {"method": "r²SCAN+rVV10", "program": "our DFT code", "energy_above_hull_meV_per_atom": 76, "magnetic_order": "none"}, "notes_on_the_results": {"notes": ["Part of Sb 5p lies far down, among the s bands, which pull its lower mark down to −15.0 eV, and can pull its centre too, which comes out at −5.42 eV, so neither is given as a value.", "The highest energy at which K 3p holds most of the states is −12.50 eV, and the next band begins 3.70 eV above that.", "The remaining notes are on the crystal's structure and ground state.", "The crystal's relaxation moved far from the starting structure."]}, "run_times": {"this_property": ["Our DFT code, r²SCAN+rVV10 single point with density of states (10 atoms, 80 k-points, 891-point k-mesh for the density of states): 88 s on 16 vCPUs (Intel Xeon)."]}}